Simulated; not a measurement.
{"formula": "Sr3VN3", "space_group": "P6_3/m", "property": "effective masses", "method": {"name": "r²SCAN without spin–orbit coupling or phonons, as the bare bands' conductivity masses, averaged over each edge's carriers at 300 K", "program": "The DFT code and BoltzTraP2 26.3.1"}, "notes": ["A carrier's mass is the harmonic mean over directions.", "The distance to the next band is the least at one k-point, among the states within 0.1 eV of the edge."], "caution": "Some of these results are doubtful; see the notes after them.", "structure": {"cell": {"a": 7.706, "c": 5.368}, "sites": [["Sr", "6h", 0.3693, 0.0946, 0.25], ["V", "2c", "1/3", "2/3", 0.25], ["N", "6h", 0.1235, 0.7094, 0.25]], "relaxed_in": "r²SCAN", "starting_structure": "a calculated one from the Alexandria database"}, "values": {"electron_mass_mₑ": 2.4, "electron_masses_by_direction_mₑ": {"in the ab plane": 3.2, "along c": 1.6}, "electron_density_of_states_mass_mₑ": 4.0, "effective_density_of_conduction_states_at_300_K_per_cm3": 2e+20, "conduction_bottom_at": "K", "distance_to_the_next_conduction_band_eV": 0.81, "hole_mass_mₑ": 2.6, "hole_masses_by_direction_mₑ": {"in the ab plane": 48, "along c": 0.9}, "hole_density_of_states_mass_mₑ": 12, "effective_density_of_valence_states_at_300_K_per_cm3": 1e+21, "valence_top_at": "H", "distance_to_the_next_valence_band_eV": 0.0}, "ground_state": {"method": "r²SCAN", "program": "dft", "energy_above_hull_meV_per_atom": 70, "magnetic_order": "none"}, "notes_on_the_results": {"notes": ["Two bands meet at the valence top, to within 5 meV.", "The gap of these bands, 0.48 eV, is well under HSE06's with spin–orbit coupling, 1.14, so their edges may be other states than the real ones, or have other shapes.", "The remaining notes are on the crystal's structure and ground state.", "In r²SCAN, a gap as narrow as this crystal's is often half the real one, or less."], "on_the_method": {"known_error": "These bands' gap is far from HSE06's, which our tests don't cover, and a light band's mass can then be off by a factor of two or more."}}, "run_times": {"this_property": ["r²SCAN single point with band energies (14 atoms, 96 k-points, bands at 30 k-points): 10 s on 4 vCPUs (Intel Xeon).", "r²SCAN single point with band energies, 4 runs (14 atoms, 96 k-points): from 9 s (bands at 245 k-points) to 21 s (bands at 320 k-points) on 16 vCPUs (AMD EPYC), summing to 53 s.", "BoltzTraP2, band interpolation and Boltzmann transport (14 atoms, 3 bands, 401 irreducible k-points): 5 s on 4 vCPUs (AMD EPYC).", "Together these used 15 vCPU-minutes."]}}